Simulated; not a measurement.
{"formula": "Mg3CoAl3Ge2", "space_group": "P-62m", "property": "optical response and colour of a metal", "method": {"name": "r²SCAN", "program": "dft", "known_error": "In our tests on 21 metals, its reflectance near 633 nm missed the measured one by 4 percentage points in the median, but by 19 to 28 in copper, TiN and AuAl₂, and in an earlier test by 38 in VN."}, "notes": ["The spectrum is that of independent particles, without local fields or spin–orbit coupling. The free electrons' damping isn't calculated, but taken as 0.1 eV. The transitions between bands are smeared by 0.1 eV, and their lifetimes, which would smooth peaks and dips, are left out.", "A reflectance is a flat surface's at normal incidence, and the colour is that of its mirror reflection in daylight. They and ε are means over polarisations. The film is free-standing and has that mean ε, and the sunlight is AM1.5G. The sphere is far smaller than the wavelength, and a value for a range is a mean over photon energy.", "The lowest plasmon is taken as the first energy at which ε₁ rises through zero with an ε₂ under 2, or under 5 if that zero is sharp. The strongest peak of energy loss can lie far higher. Over 8 eV ε₁ often grazes zero, so the plasmon can be many eV wide, and another zero could have counted. Its energy hasn't been tested against measurement.", "The remaining notes are on the crystal's structure and ground state.", "r²SCAN puts the magnetic metals Cr, Fe and Co too low in energy beside many of their compounds, so one that has been made can seem unstable, most of all where that element is among its competing phases."], "structure": {"cell": {"a": 6.944, "c": 3.594}, "sites": [["Mg", "3f", 0.3852, 0, 0], ["Co", "1a", 0, 0, 0], ["Al", "3g", 0.764, 0, 0.5], ["Ge", "2d", "1/3", "2/3", 0.5]], "relaxed_in": "r²SCAN", "starting_structure": "a calculated one from the Alexandria database"}, "values": {"unscreened_plasma_energy_of_free_electrons_eV": 4.75, "least_unscreened_plasma_energy_over_polarisations_eV": 2.86, "polarisation_of_plasmon_and_onset": "along c", "lowest_plasmon_eV": 16.05, "interband_onset_eV": null, "reflectance_percent": {"450 nm": 64, "550 nm": 63, "633 nm": 58, "650 nm": 58}, "permittivity_at_633_nm": {"ε1": 16, "ε2": 29}, "interband_ε2": {"0.5 eV": 17, "0.75 eV": 8.4, "1 eV": 7.3, "1.25 eV": 8.5, "1.5 eV": 22, "2 eV": 29, "3 eV": 29, "5 eV": 7.1}, "colour_CIELAB": {"L*": 83, "a*": -2, "b*": -1, "C*": 2}, "sunlight_absorbed_by_an_opaque_piece_percent": 41, "daylight_through_a_10_nm_film_percent": 12, "width_of_hyperbolic_range_eV": 0.34, "absorption_of_a_small_sphere_in_water_um2_per_um3": {"400 to 700 nm": 7.6, "700 to 1350 nm": 2.9}, "mean_interband_ε2_from_800_to_2500_nm": 11}, "ground_state": {"method": "r²SCAN", "program": "dft", "energy_above_hull_meV_per_atom": 125, "magnetic_order": "none"}, "notes_on_the_results": {"notes": ["The free electrons' plasma energy is 4.75 eV (2.9 across c and 7.2 along c). The plasmon is given for light polarised along c, where the crystal conducts best. That polarisation's ε₁ first rises through zero at 1.33 eV, but with an ε₂ of 14 that is too damped to count as a plasmon. The lowest zero that is sharp, or has little loss, is the plasmon at 16.05 eV.", "Up to 8 eV, the mean ε₂ of the transitions between bands has a local peak of 36 at 2.2 eV. For light polarised along c, the ε₂ of the transitions between bands is already over 1 at 0.3 eV, the lowest energy that is looked at, so no onset is given. A clear window, in which it stays under 1 just above the plasmon, is looked for only where the plasmon lies under 5 eV.", "At 633 nm, by axis, ε is 28 + 25i across c and −7.6 + 36i along c. Depending on the polarisation, it reflects 54% across c and 66% along c, a contrast of 12 points.", "Between 0.5 and 5 eV, a small sphere of it in water absorbs with its most prominent peak at 1.29 eV, where its cross-section for each volume is 4.1 μm² per μm³ and ε is −3.1 + 14i for the polarisation that absorbs most. By 5 eV that cross-section has risen further, to 49. The sphere's plasmon needs ε₁ near −3.5 and a small ε₂.", "From 0.81 eV to 1.15 eV the crystal is hyperbolic: ε₁ is negative for one polarisation and positive for another, and in both larger in size than ε₂. The loss matters least at 0.91 eV, where ε is 14 + 6.4i across c and −37 + 16i along c. Its lower end is set by the positive ε₁, and just beyond it ε is 8.2 + 9.0i across c. Its upper end is set by the negative ε₁, and just beyond it ε is −14 + 14i along c."]}, "run_times": {"this_property": ["r²SCAN single point with independent-particle optics (9 atoms, 588 k-points, 93 bands, k·p interpolation between the k-points): 53 s on 4 vCPUs (AMD EPYC)."]}}